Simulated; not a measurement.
{"formula": "CuZn2InS4", "space_group": "I-42m", "property": "point defect", "of": {"defect": "In on Zn's site"}, "method": {"name": "HSE06 supercell at one k-point, with the atoms held where r²SCAN left them after a search in PBEsol, and corrected for its size", "program": "VASP 6.6.1, with our DFT code for the band gap and the permittivities, and pydefect 0.10.1 for the correction"}, "notes": ["Charges from +1 to −3 were calculated, in a supercell of 48 atoms whose images lie 10.2 Å apart. There, at one mean-value k-point, away from Γ, VASP relaxed 18 defect structures with PBEsol, and then, with r²SCAN, the best at each charge that the defect held. A relaxation stops, often at its first step in the second functional, once it is predicted to gain under 4 meV more in the first or 8 meV in the second, and that gain is counted. One that runs out of steps may have up to 50 meV left. The size correction (after Kumagai and Oba) uses a static permittivity of 9.5 to 9.8 by axis.", "Only the nearest neighbours are listed, so longer bonds may be left out.", "A shallow level's depth isn't the hybrid's own, since the model takes its mass and permittivity from the study in r²SCAN.", "The remaining notes are on the crystal's structure and ground state.", "r²SCAN puts Cu's and Ag's filled d levels too high, so such a compound's gap is typically 0.6 to 1.1 eV too narrow, and can close."], "structure": {"cell": {"a": 5.454, "c": 10.958}, "sites": [["Cu", "2a", 0, 0, 0], ["Zn", "4d", 0, 0.5, 0.25], ["In", "2b", 0, 0, 0.5], ["S", "8i", 0.2362, 0.2362, 0.1286]], "relaxed_in": "r²SCAN", "starting_structure": "a calculated one from the Materials Project"}, "values": {"host_band_gap_eV": 2.04, "stable_charges": [1, 0], "transition_levels": [{"charges": "+1/0", "above_valence_band_eV": 2.01, "below_conduction_band_eV": 0.03, "kind": "shallow donor"}]}, "ground_state": {"method": "r²SCAN", "program": "our DFT code", "energy_above_hull_meV_per_atom": 5, "magnetic_order": "none"}, "notes_on_the_results": {"notes": ["VASP then ran HSE06 on four of the defect's structures and on the perfect cell, with the atoms held. Those are the states that were stable in r²SCAN or might become so, and the hybrid hasn't tested any other charge. The valence-band top is the perfect cell's highest level, moved by r²SCAN's step from its k-point to the true top, and the gap of 2.0 eV is HSE06's by our DFT code.", "As the Fermi level rises through the gap, the defect's charge goes from +1 to 0. (+1/0) is shallow: no deeper state of its electron was found, and a hydrogen-like model with a calculated band mass of 0.18 free-electron masses binds it by roughly 0.027 eV. No negative state was found to be stable in the gap (though the crossing (+1/−1) lies only 0.26 eV inside the conduction band).", "Counting from the valence-band top, the study from r²SCAN's energies, in the same gap, has (+1/0) shallow, about 0.027 eV from the conduction-band bottom by a hydrogen-like model.", "At a charge of +1, it has 4 S at 2.48 Å, where Zn had 4 S at 2.34 Å."], "on_the_method": {"known_error": "This sort of defect wasn't checked systematically, but donors' levels deeper than 0.1 eV were 0.3 eV from measured ones on average, and anion vacancies' 0.5 eV."}}, "run_times": {"this_property": ["Our DFT code, r²SCAN single point (8 atoms, 75 k-points): 5 s on 4 vCPUs (Intel Xeon 6975P-C).", "Our DFT code, HSE06 single point (8 atoms, 5×5×5 k-mesh): 33 s on 16 vCPUs (AMD EPYC).", "Our DFT code, r²SCAN single point with band energies (8 atoms, 147 k-points, bands at 4 k-points): 5 s on 4 vCPUs (Intel Xeon 6975P-C).", "Our DFT code, r²SCAN DFPT Γ-point phonons, permittivity and Born charges with their ground state (8 atoms, 147 k-points, further k-points of its own for the field's response): 79 s on 4 vCPUs (Intel Xeon 6975P-C).", "pydefect, finite-size charge corrections, 28 runs: 2 to 3 s each on 4 vCPUs, summing to 57 s.", "Its runs, timed or not, include those on the perfect crystal, and the semilocal search for the defect's structures."]}}